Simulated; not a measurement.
{"formula": "SnP2O6", "space_group": "Pbca", "property": "effective masses", "method": {"name": "r²SCAN+rVV10 without spin–orbit coupling or phonons, as the bare bands' conductivity masses, averaged over each edge's carriers at 300 K", "program": "The DFT code and BoltzTraP2 26.3.1", "known_error": "We have no test on bands as narrow as its holes', whose masses depend strongly on the functional, and whose real carriers often hop as small polarons, while in our tests the electrons' masses of 12 semiconductors were 8% off HSE06's."}, "notes": ["The layers lie in the ab plane.", "A carrier's mass is the harmonic mean over directions.", "The distance to the next band is the least at one k-point, among the states within 0.1 eV of the edge.", "Spin–orbit coupling on its heavy atoms can change the masses markedly.", "The remaining notes are on the crystal's structure and ground state.", "The gap in r²SCAN+rVV10 is typically 20 to 30% too narrow, by our tests."], "values": {"electron_mass_mₑ": 0.86, "electron_masses_by_direction_mₑ": {"along b": 0.75, "along c": 0.88, "along a": 1.0}, "electron_mass_within_layers_mₑ": 0.86, "electron_density_of_states_mass_mₑ": 0.85, "effective_density_of_conduction_states_at_300_K_per_cm3": 2e+19, "conduction_bottom_at": "Γ", "distance_to_the_next_conduction_band_eV": 0.12, "hole_mass_mₑ": 5.1, "hole_masses_by_direction_mₑ": {"along a": 2.9, "along b": 5.3, "along c": 16}, "hole_mass_within_layers_mₑ": 3.8, "hole_density_of_states_mass_mₑ": 4.9, "effective_density_of_valence_states_at_300_K_per_cm3": 2.7e+20, "valence_top_at": "Γ", "distance_to_the_next_valence_band_eV": 0.0}, "structure": {"cell": {"a": 7.329, "b": 9.11, "c": 16.162}, "sites": [["Sn", "8c", 0.0448, 0.0045, 0.1878], ["P", "8c", 0.115, 0.7024, 0.0793], ["P", "8c", 0.2306, 0.7434, 0.9103], ["O", "8c", 0.0711, 0.6551, 0.4007], ["O", "8c", 0.0951, 0.1576, 0.4323], ["O", "8c", 0.1309, 0.6337, 0.5866], ["O", "8c", 0.1918, 0.6118, 0.1474], ["O", "8c", 0.2005, 0.6512, 0.9937], ["O", "8c", 0.2246, 0.1396, 0.8424]], "relaxed_in": "r²SCAN+rVV10", "starting_structure": "a calculated one from the Materials Project"}, "ground_state": {"method": "r²SCAN+rVV10", "program": "dft", "energy_above_hull_meV_per_atom": 23, "magnetic_order": "none"}, "run_times": {"this_property": ["r²SCAN+rVV10 single point with band energies, 6 runs (72 atoms, 12 k-points): from 19 s (bands at 16 k-points) to 3.3 min (bands at 320 k-points) on 16 vCPUs (AMD EPYC), summing to 10 min.", "BoltzTraP2, band interpolation and Boltzmann transport (72 atoms, 10 bands, 307 irreducible k-points): 4 s on 4 vCPUs (Intel Xeon).", "Together these used 2.8 vCPU-hours."]}}